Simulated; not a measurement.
{"formula": "Ni3Se2", "space_group": "R32", "property": "Bader charges", "method": {"name": "r²SCAN, with Bader's analysis of the density", "program": "our DFT code", "known_error": "In our tests on over 100 crystals, our DFT code's and VASP's mean charges of an element differed by 0.01 e in the median, and by about 0.3 e at most, in perchlorates, where our DFT code's match a calculation with all the electrons."}, "notes": ["A Bader charge is not an oxidation state: in a salt it's usually smaller, and in an alloy it also counts how the atoms share the space.", "Our own script averages the atoms' charges, and gives any maximum of the density on a bond between two like atoms of a non-metal or metalloid to those atoms.", "Electrons between the atoms, as in an electride, count as an atom's unless the density has a maximum there."], "values": {"mean_charges_e": {"Ni": 0.28, "Se": -0.42}, "mean_basin_volumes_Å3": {"Ni": 11.8, "Se": 19.4}}, "structure": {"cell": {"a": 5.978, "c": 7.202}, "sites": [["Ni", "9d", 0.2473, 0, 0], ["Se", "6c", 0, 0, 0.2575]], "relaxed_in": "r²SCAN", "starting_structure": "a measured one from the Crystallography Open Database"}, "ground_state": {"method": "r²SCAN", "program": "our DFT code", "energy_above_hull_meV_per_atom": 0, "magnetic_order": "none"}, "run_times": {"this_property": ["Our DFT code, r²SCAN single point with Bader charges (5 atoms, 1,372 k-points): 15 s on 4 vCPUs (AMD EPYC)."]}}